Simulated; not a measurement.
{"material": "amorphous La₀.₇Sc₀.₃O₁.₀₉N₀.₂₇ on 4H-SiC", "family": "amorphous insulators on GaN and silicon carbide", "design": {"channel": "4H-SiC", "host": "La", "guest": "Sc", "share": 0.3, "nitrogen": 0.2}, "what": "one periodic stack of amorphous La₀.₇Sc₀.₃O₁.₀₉N₀.₂₇ and 4H-SiC(0001), with two interfaces", "formula": "La27Sc12C120H24N13O51Si120", "method": "Quenched from the melt with the learned potential PET-MAD, and partly relaxed in r²SCAN with the channel's inner planes held. The barriers use this stack's line-up, HSE06 edges for the channel, and dielectric-dependent PBE0 edges for the vibrating glass. The channel is two mirrored halves, whose backs are capped with hydrogen and face each other across a gap.", "check_against_measurements": {"summary": "Barriers for holes were compared with 18 photoemission values from three groups, mostly of simple oxides on GaN. A change of insulator within one group's values was 0.63 eV off, against 1.03 eV for predicting no change, but among the metal oxides alone it was hardly better than predicting no change. Barriers for electrons failed the same check (1.6 eV off, no better than no change), and oxynitrides, the interface's own dipole and the other properties are unchecked.", "properties": {"barrier for holes": {"bar": "missed, with an error in a change of 0.63 eV, where 0.5 was allowed and predicting no change gives 1.03", "least_change_taken_as_resolved": "0.65 eV"}}, "failed": {"barrier for electrons": "an error in a change of 1.63 eV, against a bar of 0.50 and 1.60 for predicting no change"}}, "known_limit": "Against 12 measured cases on GaN and SiC, ten of this method's conduction edges were within about 0.8 eV, as often high as low. MgO's was about 3 eV too low, and that of an oxide of Al and Ti 1.5 eV too high. So a change in the barrier for electrons between insulators was no better than predicting none.", "caveats": ["By our own rule, a cell is partly crystallised if its cations' strongest Bragg peak is over half a perfect crystal's. Glassy ones have 0.15 to 0.4 of it, and some lie between.", "The hybrid's gaps of these glasses can miss those of real films by about 2 eV either way. Silica's is 9.9 eV against a measured 8.9 (Afanas'ev and Stesmans, 2000), and MgO's barriers on GaN are 2.3 eV for holes and 0.1 for electrons, against a measured 1.2 and 2.8 (Supardan and colleagues, 2019)."], "quench_ps": 13.8, "partly_crystallised": false, "strongest_bragg_peak_of_the_cations": 0.302, "barriers_ev": {"electrons": 0.087, "holes": 0.583}, "r2scan_gap_at_one_k_point_ev": 1.154, "largest_force_left_ev_angstrom": 0.49, "structure_from_learned_potential": {"lattice_angstrom": [[9.228, 5.328, 0.0], [-9.228, 5.328, 0.0], [0.0, 0.0, 46.531]], "sites_fractional": [["Si", 0.9993, 0.5022, 0.5884], ["Si", 0.1648, 0.8321, 0.5889], ["Si", 0.996, 0.9983, 0.5892], ["Si", 0.1583, 0.3292, 0.5894], ["Si", 0.3331, 0.6627, 0.5891], ["Si", 0.3277, 0.1635, 0.5896], ["Si", 0.4993, 0.4987, 0.5902], ["Si", 0.6649, 0.8314, 0.5893], ["Si", 0.4967, 0.9949, 0.5917], ["Si", 0.667, 0.3311, 0.5909], ["Si", 0.831, 0.6634, 0.588], ["Si", 0.827, 0.1597, 0.5888], ["C", 0.1672, 0.6669, 0.5755], ["C", 0.3318, 0.9983, 0.5765], ["C", 0.163, 0.1651, 0.5756], ["C", 0.3304, 0.4949, 0.5761], ["C", 0.4986, 0.8313, 0.576], ["C", 0.4985, 0.3309, 0.5771], ["C", 0.6647, 0.6648, 0.5758], ["C", 0.8304, 0.9966, 0.5751], ["C", 0.6618, 0.1625, 0.5764], ["C", 0.831, 0.4975, 0.5753], ["C", 0.9985, 0.8317, 0.5756], ["C", 0.9938, 0.3312, 0.5758], ["Si", 0.167, 0.6671, 0.5348], ["Si", 0.3334, 0.9997, 0.5353], ["Si", 0.1662, 0.1667, 0.535], ["Si", 0.3329, 0.4989, 0.5352], ["Si", 0.4999, 0.8335, 0.5353], ["Si", 0.4997, 0.3329, 0.5356], ["Si", 0.666, 0.6663, 0.535], ["Si", 0.8327, 0.9994, 0.5347], ["Si", 0.6653, 0.1658, 0.5355], ["Si", 0.8325, 0.499, 0.5348], ["Si", 1.0, 0.8332, 0.5348], ["Si", 0.9987, 0.3329, 0.535], ["C", 0.1667, 0.5, 0.5214], ["C", 0.3333, 0.8333, 0.5214], ["C", 0.1667, 1.0, 0.5214], ["C", 0.3333, 0.3333, 0.5214], ["C", 0.5, 0.6667, 0.5214], ["C", 0.5, 0.1667, 0.5214], ["C", 0.6667, 0.5, 0.5214], ["C", 0.8333, 0.8333, 0.5214], ["C", 0.6667, 1.0, 0.5214], ["C", 0.8333, 0.3333, 0.5214], ["C", 0.0, 0.6667, 0.5214], ["C", 0.0, 0.1667, 0.5214], ["Si", 0.1667, 0.5, 0.4807], ["Si", 0.3333, 0.8333, 0.4807], ["Si", 0.1667, 1.0, 0.4807], ["Si", 0.3333, 0.3333, 0.4807], ["Si", 0.5, 0.6667, 0.4807], ["Si", 0.5, 0.1667, 0.4807], ["Si", 0.6667, 0.5, 0.4807], ["Si", 0.8333, 0.8333, 0.4807], ["Si", 0.6667, 1.0, 0.4807], ["Si", 0.8333, 0.3333, 0.4807], ["Si", 0.0, 0.6667, 0.4807], ["Si", 0.0, 0.1667, 0.4807], ["C", 0.1667, 0.6667, 0.4672], ["C", 0.3333, 0.0, 0.4672], ["C", 0.1667, 0.1667, 0.4672], ["C", 0.3333, 0.5, 0.4672], ["C", 0.5, 0.8333, 0.4672], ["C", 0.5, 0.3333, 0.4672], ["C", 0.6667, 0.6667, 0.4672], ["C", 0.8333, 0.0, 0.4672], ["C", 0.6667, 0.1667, 0.4672], ["C", 0.8333, 0.5, 0.4672], ["C", 0.0, 0.8333, 0.4672], ["C", 0.0, 0.3333, 0.4672], ["Si", 0.1667, 0.6667, 0.4266], ["Si", 0.3333, 0.0, 0.4266], ["Si", 0.1667, 0.1667, 0.4266], ["Si", 0.3333, 0.5, 0.4266], ["Si", 0.5, 0.8333, 0.4266], ["Si", 0.5, 0.3333, 0.4266], ["Si", 0.6667, 0.6667, 0.4266], ["Si", 0.8333, 0.0, 0.4266], ["Si", 0.6667, 0.1667, 0.4266], ["Si", 0.8333, 0.5, 0.4266], ["Si", 0.0, 0.8333, 0.4266], ["Si", 0.0, 0.3333, 0.4266], ["C", 1.0, 0.5, 0.4132], ["C", 0.1667, 0.8333, 0.4132], ["C", 0.0, 0.0, 0.4132], ["C", 0.1667, 0.3333, 0.4132], ["C", 0.3333, 0.6667, 0.4132], ["C", 0.3333, 0.1667, 0.4132], ["C", 0.5, 0.5, 0.4132], ["C", 0.6667, 0.8333, 0.4132], ["C", 0.5, 1.0, 0.4132], ["C", 0.6667, 0.3333, 0.4132], ["C", 0.8333, 0.6667, 0.4132], ["C", 0.8333, 0.1667, 0.4132], ["Si", 1.0, 0.5, 0.3725], ["Si", 0.1667, 0.8333, 0.3725], ["Si", 0.0, 0.0, 0.3725], ["Si", 0.1667, 0.3333, 0.3725], ["Si", 0.3333, 0.6667, 0.3725], ["Si", 0.3333, 0.1667, 0.3725], ["Si", 0.5, 0.5, 0.3725], ["Si", 0.6667, 0.8333, 0.3725], ["Si", 0.5, 1.0, 0.3725], ["Si", 0.6667, 0.3333, 0.3725], ["Si", 0.8333, 0.6667, 0.3725], ["Si", 0.8333, 0.1667, 0.3725], ["C", 0.1667, 0.6667, 0.3589], ["C", 0.3333, 0.0, 0.3589], ["C", 0.1667, 0.1667, 0.3589], ["C", 0.3333, 0.5, 0.3589], ["C", 0.5, 0.8333, 0.3589], ["C", 0.5, 0.3333, 0.3589], ["C", 0.6667, 0.6667, 0.3589], ["C", 0.8333, 0.0, 0.3589], ["C", 0.6667, 0.1667, 0.3589], ["C", 0.8333, 0.5, 0.3589], ["C", 0.0, 0.8333, 0.3589], ["C", 0.0, 0.3333, 0.3589], ["H", 0.1667, 0.6667, 0.3359], ["H", 0.3333, 0.0, 0.3359], ["H", 0.1667, 0.1667, 0.3359], ["H", 0.3333, 0.5, 0.3359], ["H", 0.5, 0.8333, 0.3359], ["H", 0.5, 0.3333, 0.3359], ["H", 0.6667, 0.6667, 0.3359], ["H", 0.8333, 0.0, 0.3359], ["H", 0.6667, 0.1667, 0.3359], ["H", 0.8333, 0.5, 0.3359], ["H", 0.0, 0.8333, 0.3359], ["H", 0.0, 0.3333, 0.3359], ["Si", 0.0031, 0.5009, 0.9998], ["Si", 0.1688, 0.8348, 0.0007], ["Si", 0.0001, 0.0003, 0.9989], ["Si", 0.1678, 0.3359, 0.9993], ["Si", 0.3363, 0.6709, 0.9987], ["Si", 0.3392, 0.1726, 0.9991], ["Si", 0.5006, 0.5037, 0.0004], ["Si", 0.6686, 0.8368, 0.9989], ["Si", 0.5019, 0.0038, 0.997], ["Si", 0.6689, 0.3372, 0.0038], ["Si", 0.8323, 0.6669, 0.9995], ["Si", 0.8326, 0.1715, 0.9977], ["C", 0.1687, 0.6681, 0.0136], ["C", 0.3361, 0.0036, 0.0129], ["C", 0.1684, 0.1685, 0.0128], ["C", 0.3339, 0.5028, 0.0133], ["C", 0.5028, 0.8375, 0.0127], ["C", 0.5011, 0.3381, 0.0145], ["C", 0.668, 0.6699, 0.0132], ["C", 0.8345, 0.0036, 0.0124], ["C", 0.6663, 0.1674, 0.0137], ["C", 0.8377, 0.5046, 0.014], ["C", 0.9994, 0.833, 0.0133], ["C", 0.0007, 0.334, 0.0132], ["Si", 0.1672, 0.6667, 0.0539], ["Si", 0.3343, 0.0008, 0.0535], ["Si", 0.1669, 0.1668, 0.0535], ["Si", 0.3332, 0.5005, 0.0538], ["Si", 0.5006, 0.8345, 0.0533], ["Si", 0.5001, 0.3338, 0.0546], ["Si", 0.6669, 0.6676, 0.0539], ["Si", 0.8334, 0.0009, 0.0533], ["Si", 0.6664, 0.1664, 0.0539], ["Si", 0.834, 0.5007, 0.0544], ["Si", 0.9997, 0.8332, 0.0538], ["Si", 1.0, 0.333, 0.0537], ["C", 0.1667, 0.5, 0.0675], ["C", 0.3333, 0.8333, 0.0675], ["C", 0.1667, 1.0, 0.0675], ["C", 0.3333, 0.3333, 0.0675], ["C", 0.5, 0.6667, 0.0675], ["C", 0.5, 0.1667, 0.0675], ["C", 0.6667, 0.5, 0.0675], ["C", 0.8333, 0.8333, 0.0675], ["C", 0.6667, 1.0, 0.0675], ["C", 0.8333, 0.3333, 0.0675], ["C", 0.0, 0.6667, 0.0675], ["C", 0.0, 0.1667, 0.0675], ["Si", 0.1667, 0.5, 0.1082], ["Si", 0.3333, 0.8333, 0.1082], ["Si", 0.1667, 1.0, 0.1082], ["Si", 0.3333, 0.3333, 0.1082], ["Si", 0.5, 0.6667, 0.1082], ["Si", 0.5, 0.1667, 0.1082], ["Si", 0.6667, 0.5, 0.1082], ["Si", 0.8333, 0.8333, 0.1082], ["Si", 0.6667, 1.0, 0.1082], ["Si", 0.8333, 0.3333, 0.1082], ["Si", 0.0, 0.6667, 0.1082], ["Si", 0.0, 0.1667, 0.1082], ["C", 0.1667, 0.6667, 0.1218], ["C", 0.3333, 0.0, 0.1218], ["C", 0.1667, 0.1667, 0.1218], ["C", 0.3333, 0.5, 0.1218], ["C", 0.5, 0.8333, 0.1218], ["C", 0.5, 0.3333, 0.1218], ["C", 0.6667, 0.6667, 0.1218], ["C", 0.8333, 0.0, 0.1218], ["C", 0.6667, 0.1667, 0.1218], ["C", 0.8333, 0.5, 0.1218], ["C", 0.0, 0.8333, 0.1218], ["C", 0.0, 0.3333, 0.1218], ["Si", 0.1667, 0.6667, 0.1623], ["Si", 0.3333, 0.0, 0.1623], ["Si", 0.1667, 0.1667, 0.1623], ["Si", 0.3333, 0.5, 0.1623], ["Si", 0.5, 0.8333, 0.1623], ["Si", 0.5, 0.3333, 0.1623], ["Si", 0.6667, 0.6667, 0.1623], ["Si", 0.8333, 0.0, 0.1623], ["Si", 0.6667, 0.1667, 0.1623], ["Si", 0.8333, 0.5, 0.1623], ["Si", 0.0, 0.8333, 0.1623], ["Si", 0.0, 0.3333, 0.1623], ["C", 1.0, 0.5, 0.1757], ["C", 0.1667, 0.8333, 0.1757], ["C", 0.0, 0.0, 0.1757], ["C", 0.1667, 0.3333, 0.1757], ["C", 0.3333, 0.6667, 0.1757], ["C", 0.3333, 0.1667, 0.1757], ["C", 0.5, 0.5, 0.1757], ["C", 0.6667, 0.8333, 0.1757], ["C", 0.5, 1.0, 0.1757], ["C", 0.6667, 0.3333, 0.1757], ["C", 0.8333, 0.6667, 0.1757], ["C", 0.8333, 0.1667, 0.1757], ["Si", 1.0, 0.5, 0.2164], ["Si", 0.1667, 0.8333, 0.2164], ["Si", 0.0, 0.0, 0.2164], ["Si", 0.1667, 0.3333, 0.2164], ["Si", 0.3333, 0.6667, 0.2164], ["Si", 0.3333, 0.1667, 0.2164], ["Si", 0.5, 0.5, 0.2164], ["Si", 0.6667, 0.8333, 0.2164], ["Si", 0.5, 1.0, 0.2164], ["Si", 0.6667, 0.3333, 0.2164], ["Si", 0.8333, 0.6667, 0.2164], ["Si", 0.8333, 0.1667, 0.2164], ["C", 0.1667, 0.6667, 0.23], ["C", 0.3333, 0.0, 0.23], ["C", 0.1667, 0.1667, 0.23], ["C", 0.3333, 0.5, 0.23], ["C", 0.5, 0.8333, 0.23], ["C", 0.5, 0.3333, 0.23], ["C", 0.6667, 0.6667, 0.23], ["C", 0.8333, 0.0, 0.23], ["C", 0.6667, 0.1667, 0.23], ["C", 0.8333, 0.5, 0.23], ["C", 0.0, 0.8333, 0.23], ["C", 0.0, 0.3333, 0.23], ["H", 0.1667, 0.6667, 0.253], ["H", 0.3333, 0.0, 0.253], ["H", 0.1667, 0.1667, 0.253], ["H", 0.3333, 0.5, 0.253], ["H", 0.5, 0.8333, 0.253], ["H", 0.5, 0.3333, 0.253], ["H", 0.6667, 0.6667, 0.253], ["H", 0.8333, 0.0, 0.253], ["H", 0.6667, 0.1667, 0.253], ["H", 0.8333, 0.5, 0.253], ["H", 0.0, 0.8333, 0.253], ["H", 0.0, 0.3333, 0.253], ["O", 0.9337, 0.5374, 0.6837], ["La", 0.6228, 0.075, 0.8683], ["La", 0.4325, 0.1218, 0.7412], ["Sc", 0.3167, 0.8061, 0.6497], ["O", 0.3173, 0.6706, 0.8055], ["N", 0.4906, 0.9836, 0.6292], ["La", 0.708, 0.2786, 0.797], ["O", 0.0492, 0.4005, 0.7896], ["O", 0.1991, 0.8976, 0.9128], ["Sc", 0.6759, 0.995, 0.9383], ["N", 0.1545, 0.8033, 0.8426], ["O", 0.0046, 0.5209, 0.6237], ["O", 0.5073, 0.5091, 0.6256], ["O", 0.5439, 0.5455, 0.822], ["La", 0.0887, 0.6566, 0.7983], ["O", 0.1727, 0.3421, 0.9641], ["O", 0.2838, 0.6284, 0.6787], ["Sc", 0.1336, 0.0108, 0.6519], ["La", 0.7266, 0.4452, 0.7112], ["O", 0.1846, 0.2262, 0.8061], ["La", 0.6965, 0.6929, 0.6591], ["O", 0.8298, 0.4166, 0.9135], ["La", 0.478, 0.3616, 0.8613], ["Sc", 0.4497, 0.4768, 0.7274], ["O", 0.5004, 0.5013, 0.9653], ["N", 0.4577, 0.0671, 0.7869], ["O", 0.7346, 0.8368, 0.7915], ["O", 0.1809, 0.174, 0.9141], ["La", 0.5317, 0.8799, 0.7923], ["Sc", 0.3327, 0.3392, 0.9391], ["O", 0.5125, 0.4146, 0.9123], ["O", 0.7955, 0.1128, 0.9015], ["O", 0.9935, 0.9964, 0.624], ["O", 0.9532, 0.9938, 0.8382], ["O", 0.1378, 0.326, 0.6244], ["O", 0.9999, 0.4985, 0.9651], ["N", 0.8185, 0.7129, 0.8861], ["O", 0.8897, 0.0211, 0.7337], ["N", 0.2362, 0.3795, 0.7373], ["O", 0.5017, 0.8827, 0.9069], ["La", 0.0876, 0.9501, 0.8755], ["La", 0.8661, 0.5158, 0.8638], ["O", 0.1718, 0.8365, 0.9656], ["La", 0.9904, 0.3176, 0.9282], ["O", 0.5228, 0.4637, 0.6874], ["La", 0.6112, 0.2652, 0.9418], ["La", 0.3729, 0.7772, 0.7162], ["O", 0.9764, 0.826, 0.6729], ["O", 0.6438, 0.847, 0.6873], ["O", 0.0067, 0.8263, 0.7807], ["Sc", 0.6638, 0.993, 0.6513], ["Sc", 0.1787, 0.0247, 0.9429], ["O", 0.6731, 0.8349, 0.9632], ["La", 0.9708, 0.0176, 0.7812], ["La", 0.9255, 0.3284, 0.6569], ["N", 0.5088, 0.0128, 0.9599], ["La", 0.4951, 0.1819, 0.6585], ["N", 0.7723, 0.2983, 0.7432], ["La", 0.2801, 0.6984, 0.864], ["La", 0.2499, 0.0267, 0.8117], ["O", 0.3131, 0.1513, 0.625], ["La", 0.3126, 0.447, 0.6567], ["Sc", 0.7011, 0.825, 0.7288], ["La", 0.042, 0.4376, 0.7384], ["O", 0.341, 0.6819, 0.9642], ["Sc", 0.9843, 0.6671, 0.6491], ["O", 0.3074, 0.132, 0.8546], ["O", 0.5077, 0.662, 0.7496], ["O", 0.8206, 0.6527, 0.9641], ["N", 0.317, 0.9267, 0.6874], ["N", 0.7808, 0.6805, 0.7293], ["La", 0.0061, 0.2518, 0.8334], ["O", 0.5315, 0.3798, 0.7521], ["O", 0.3328, 0.6569, 0.624], ["Sc", 0.7625, 0.1304, 0.7185], ["O", 0.0034, 0.9895, 0.9643], ["O", 0.8408, 0.529, 0.8096], ["O", 0.8166, 0.1417, 0.624], ["O", 0.1603, 0.8298, 0.6258], ["Sc", 0.3402, 0.8221, 0.9358], ["La", 0.7217, 0.7894, 0.845], ["N", 0.8198, 0.1784, 0.9614], ["O", 0.676, 0.3306, 0.6259], ["O", 0.1854, 0.6333, 0.9106], ["O", 0.9801, 0.2631, 0.7022], ["N", 0.6909, 0.165, 0.6797], ["O", 0.7642, 0.1244, 0.8204], ["O", 0.5433, 0.8523, 0.8452], ["O", 0.183, 0.0618, 0.7424], ["O", 0.6681, 0.8337, 0.6249], ["La", 0.6642, 0.6591, 0.9289], ["O", 0.0611, 0.4645, 0.8552], ["Sc", 0.1129, 0.1826, 0.7164], ["La", 0.9978, 0.655, 0.9307], ["La", 0.7197, 0.6166, 0.78], ["N", 0.6521, 0.3036, 0.8522], ["O", 0.8319, 0.659, 0.6235], ["O", 0.5903, 0.9573, 0.7404], ["La", 0.3143, 0.4622, 0.7886], ["La", 0.046, 0.8209, 0.7227], ["N", 0.3578, 0.1904, 0.9624], ["O", 0.2006, 0.179, 0.6793], ["O", 0.1548, 0.6947, 0.7444]]}, "structure_after_r2scan": {"lattice_angstrom": [[9.228, 5.328, 0.0], [-9.228, 5.328, 0.0], [0.0, 0.0, 46.531]], "sites_fractional": [["Si", 0.9983, 0.5031, 0.5878], ["Si", 0.1657, 0.8336, 0.5884], ["Si", 0.996, 0.9996, 0.5887], ["Si", 0.1589, 0.3306, 0.5892], ["Si", 0.3301, 0.6622, 0.5901], ["Si", 0.3287, 0.1656, 0.5889], ["Si", 0.5008, 0.5003, 0.5896], ["Si", 0.6644, 0.833, 0.5895], ["Si", 0.4986, 0.9981, 0.5912], ["Si", 0.6676, 0.3332, 0.5895], ["Si", 0.8297, 0.6647, 0.5882], ["Si", 0.829, 0.1631, 0.5882], ["C", 0.1669, 0.6677, 0.5754], ["C", 0.3325, 0.9999, 0.5762], ["C", 0.1632, 0.1663, 0.5754], ["C", 0.3309, 0.4967, 0.5765], ["C", 0.4971, 0.8311, 0.5765], ["C", 0.4987, 0.3323, 0.5764], ["C", 0.6649, 0.6672, 0.5757], ["C", 0.8302, 0.9981, 0.5752], ["C", 0.6634, 0.1645, 0.5759], ["C", 0.8311, 0.5, 0.5749], ["C", 0.9982, 0.8324, 0.5757], ["C", 0.9952, 0.3332, 0.5756], ["Si", 0.167, 0.6672, 0.5348], ["Si", 0.3336, 0.9998, 0.5352], ["Si", 0.1662, 0.1669, 0.535], ["Si", 0.333, 0.4992, 0.5354], ["Si", 0.4995, 0.8331, 0.5355], ["Si", 0.4997, 0.3331, 0.5353], ["Si", 0.6662, 0.6668, 0.535], ["Si", 0.8325, 0.9994, 0.5348], ["Si", 0.6655, 0.1658, 0.5352], ["Si", 0.8326, 0.4997, 0.5347], ["Si", 0.9999, 0.8331, 0.5349], ["Si", 0.999, 0.3332, 0.5349], ["C", 0.1667, 0.5, 0.5214], ["C", 0.3333, 0.8333, 0.5214], ["C", 0.1667, 1.0, 0.5214], ["C", 0.3333, 0.3333, 0.5214], ["C", 0.5, 0.6667, 0.5214], ["C", 0.5, 0.1667, 0.5214], ["C", 0.6667, 0.5, 0.5214], ["C", 0.8333, 0.8333, 0.5214], ["C", 0.6667, 1.0, 0.5214], ["C", 0.8333, 0.3333, 0.5214], ["C", 0.0, 0.6667, 0.5214], ["C", 0.0, 0.1667, 0.5214], ["Si", 0.1667, 0.5, 0.4807], ["Si", 0.3333, 0.8333, 0.4807], ["Si", 0.1667, 1.0, 0.4807], ["Si", 0.3333, 0.3333, 0.4807], ["Si", 0.5, 0.6667, 0.4807], ["Si", 0.5, 0.1667, 0.4807], ["Si", 0.6667, 0.5, 0.4807], ["Si", 0.8333, 0.8333, 0.4807], ["Si", 0.6667, 1.0, 0.4807], ["Si", 0.8333, 0.3333, 0.4807], ["Si", 0.0, 0.6667, 0.4807], ["Si", 0.0, 0.1667, 0.4807], ["C", 0.1667, 0.6667, 0.4672], ["C", 0.3333, 0.0, 0.4672], ["C", 0.1667, 0.1667, 0.4672], ["C", 0.3333, 0.5, 0.4672], ["C", 0.5, 0.8333, 0.4672], ["C", 0.5, 0.3333, 0.4672], ["C", 0.6667, 0.6667, 0.4672], ["C", 0.8333, 0.0, 0.4672], ["C", 0.6667, 0.1667, 0.4672], ["C", 0.8333, 0.5, 0.4672], ["C", 0.0, 0.8333, 0.4672], ["C", 0.0, 0.3333, 0.4672], ["Si", 0.1667, 0.6667, 0.4266], ["Si", 0.3333, 0.0, 0.4266], ["Si", 0.1667, 0.1667, 0.4266], ["Si", 0.3333, 0.5, 0.4266], ["Si", 0.5, 0.8333, 0.4266], ["Si", 0.5, 0.3333, 0.4266], ["Si", 0.6667, 0.6667, 0.4266], ["Si", 0.8333, 0.0, 0.4266], ["Si", 0.6667, 0.1667, 0.4266], ["Si", 0.8333, 0.5, 0.4266], ["Si", 0.0, 0.8333, 0.4266], ["Si", 0.0, 0.3333, 0.4266], ["C", 1.0, 0.5, 0.4132], ["C", 0.1667, 0.8333, 0.4132], ["C", 0.0, 0.0, 0.4132], ["C", 0.1667, 0.3333, 0.4132], ["C", 0.3333, 0.6667, 0.4132], ["C", 0.3333, 0.1667, 0.4132], ["C", 0.5, 0.5, 0.4132], ["C", 0.6667, 0.8333, 0.4132], ["C", 0.5, 1.0, 0.4132], ["C", 0.6667, 0.3333, 0.4132], ["C", 0.8333, 0.6667, 0.4132], ["C", 0.8333, 0.1667, 0.4132], ["Si", 1.0, 0.5, 0.3725], ["Si", 0.1667, 0.8333, 0.3725], ["Si", 0.0, 0.0, 0.3725], ["Si", 0.1667, 0.3333, 0.3725], ["Si", 0.3333, 0.6667, 0.3725], ["Si", 0.3333, 0.1667, 0.3725], ["Si", 0.5, 0.5, 0.3725], ["Si", 0.6667, 0.8333, 0.3725], ["Si", 0.5, 1.0, 0.3725], ["Si", 0.6667, 0.3333, 0.3725], ["Si", 0.8333, 0.6667, 0.3725], ["Si", 0.8333, 0.1667, 0.3725], ["C", 0.1667, 0.6667, 0.3589], ["C", 0.3333, 0.0, 0.3589], ["C", 0.1667, 0.1667, 0.3589], ["C", 0.3333, 0.5, 0.3589], ["C", 0.5, 0.8333, 0.3589], ["C", 0.5, 0.3333, 0.3589], ["C", 0.6667, 0.6667, 0.3589], ["C", 0.8333, 0.0, 0.3589], ["C", 0.6667, 0.1667, 0.3589], ["C", 0.8333, 0.5, 0.3589], ["C", 0.0, 0.8333, 0.3589], ["C", 0.0, 0.3333, 0.3589], ["H", 0.1667, 0.6667, 0.3359], ["H", 0.3333, 0.0, 0.3359], ["H", 0.1667, 0.1667, 0.3359], ["H", 0.3333, 0.5, 0.3359], ["H", 0.5, 0.8333, 0.3359], ["H", 0.5, 0.3333, 0.3359], ["H", 0.6667, 0.6667, 0.3359], ["H", 0.8333, 0.0, 0.3359], ["H", 0.6667, 0.1667, 0.3359], ["H", 0.8333, 0.5, 0.3359], ["H", 0.0, 0.8333, 0.3359], ["H", 0.0, 0.3333, 0.3359], ["Si", 0.0028, 0.4996, 0.9999], ["Si", 0.1669, 0.8326, 0.0007], ["Si", 0.0006, 0.9995, 0.9985], ["Si", 0.1677, 0.3345, 0.9987], ["Si", 0.335, 0.6683, 0.999], ["Si", 0.3367, 0.1689, 0.9985], ["Si", 0.501, 0.504, 0.9995], ["Si", 0.6683, 0.8358, 0.9987], ["Si", 0.4972, 0.9986, 0.997], ["Si", 0.6686, 0.3358, 0.0109], ["Si", 0.8298, 0.6663, 0.9993], ["Si", 0.8337, 0.1708, 0.9977], ["C", 0.1674, 0.6664, 0.0136], ["C", 0.3343, 0.0013, 0.0129], ["C", 0.1684, 0.1678, 0.0125], ["C", 0.3339, 0.5007, 0.0129], ["C", 0.5019, 0.8358, 0.0126], ["C", 0.5006, 0.3366, 0.0138], ["C", 0.6666, 0.6688, 0.013], ["C", 0.8347, 0.003, 0.012], ["C", 0.6647, 0.1657, 0.0132], ["C", 0.8367, 0.5035, 0.014], ["C", 0.9981, 0.8315, 0.013], ["C", 0.0011, 0.3333, 0.0129], ["Si", 0.1673, 0.6663, 0.0538], ["Si", 0.3332, 0.9998, 0.0535], ["Si", 0.1665, 0.1662, 0.0533], ["Si", 0.3333, 0.5006, 0.0535], ["Si", 0.5, 0.8338, 0.0533], ["Si", 0.4985, 0.3335, 0.0551], ["Si", 0.6665, 0.668, 0.0537], ["Si", 0.8341, 0.0008, 0.0531], ["Si", 0.6659, 0.1647, 0.0547], ["Si", 0.8353, 0.502, 0.0552], ["Si", 0.9992, 0.8332, 0.0536], ["Si", 0.0009, 0.3328, 0.0535], ["C", 0.1667, 0.5, 0.0675], ["C", 0.3333, 0.8333, 0.0675], ["C", 0.1667, 1.0, 0.0675], ["C", 0.3333, 0.3333, 0.0675], ["C", 0.5, 0.6667, 0.0675], ["C", 0.5, 0.1667, 0.0675], ["C", 0.6667, 0.5, 0.0675], ["C", 0.8333, 0.8333, 0.0675], ["C", 0.6667, 1.0, 0.0675], ["C", 0.8333, 0.3333, 0.0675], ["C", 0.0, 0.6667, 0.0675], ["C", 0.0, 0.1667, 0.0675], ["Si", 0.1667, 0.5, 0.1082], ["Si", 0.3333, 0.8333, 0.1082], ["Si", 0.1667, 1.0, 0.1082], ["Si", 0.3333, 0.3333, 0.1082], ["Si", 0.5, 0.6667, 0.1082], ["Si", 0.5, 0.1667, 0.1082], ["Si", 0.6667, 0.5, 0.1082], ["Si", 0.8333, 0.8333, 0.1082], ["Si", 0.6667, 1.0, 0.1082], ["Si", 0.8333, 0.3333, 0.1082], ["Si", 0.0, 0.6667, 0.1082], ["Si", 0.0, 0.1667, 0.1082], ["C", 0.1667, 0.6667, 0.1218], ["C", 0.3333, 0.0, 0.1218], ["C", 0.1667, 0.1667, 0.1218], ["C", 0.3333, 0.5, 0.1218], ["C", 0.5, 0.8333, 0.1218], ["C", 0.5, 0.3333, 0.1218], ["C", 0.6667, 0.6667, 0.1218], ["C", 0.8333, 0.0, 0.1218], ["C", 0.6667, 0.1667, 0.1218], ["C", 0.8333, 0.5, 0.1218], ["C", 0.0, 0.8333, 0.1218], ["C", 0.0, 0.3333, 0.1218], ["Si", 0.1667, 0.6667, 0.1623], ["Si", 0.3333, 0.0, 0.1623], ["Si", 0.1667, 0.1667, 0.1623], ["Si", 0.3333, 0.5, 0.1623], ["Si", 0.5, 0.8333, 0.1623], ["Si", 0.5, 0.3333, 0.1623], ["Si", 0.6667, 0.6667, 0.1623], ["Si", 0.8333, 0.0, 0.1623], ["Si", 0.6667, 0.1667, 0.1623], ["Si", 0.8333, 0.5, 0.1623], ["Si", 0.0, 0.8333, 0.1623], ["Si", 0.0, 0.3333, 0.1623], ["C", 1.0, 0.5, 0.1757], ["C", 0.1667, 0.8333, 0.1757], ["C", 0.0, 0.0, 0.1757], ["C", 0.1667, 0.3333, 0.1757], ["C", 0.3333, 0.6667, 0.1757], ["C", 0.3333, 0.1667, 0.1757], ["C", 0.5, 0.5, 0.1757], ["C", 0.6667, 0.8333, 0.1757], ["C", 0.5, 1.0, 0.1757], ["C", 0.6667, 0.3333, 0.1757], ["C", 0.8333, 0.6667, 0.1757], ["C", 0.8333, 0.1667, 0.1757], ["Si", 1.0, 0.5, 0.2164], ["Si", 0.1667, 0.8333, 0.2164], ["Si", 0.0, 0.0, 0.2164], ["Si", 0.1667, 0.3333, 0.2164], ["Si", 0.3333, 0.6667, 0.2164], ["Si", 0.3333, 0.1667, 0.2164], ["Si", 0.5, 0.5, 0.2164], ["Si", 0.6667, 0.8333, 0.2164], ["Si", 0.5, 1.0, 0.2164], ["Si", 0.6667, 0.3333, 0.2164], ["Si", 0.8333, 0.6667, 0.2164], ["Si", 0.8333, 0.1667, 0.2164], ["C", 0.1667, 0.6667, 0.23], ["C", 0.3333, 0.0, 0.23], ["C", 0.1667, 0.1667, 0.23], ["C", 0.3333, 0.5, 0.23], ["C", 0.5, 0.8333, 0.23], ["C", 0.5, 0.3333, 0.23], ["C", 0.6667, 0.6667, 0.23], ["C", 0.8333, 0.0, 0.23], ["C", 0.6667, 0.1667, 0.23], ["C", 0.8333, 0.5, 0.23], ["C", 0.0, 0.8333, 0.23], ["C", 0.0, 0.3333, 0.23], ["H", 0.1667, 0.6667, 0.253], ["H", 0.3333, 0.0, 0.253], ["H", 0.1667, 0.1667, 0.253], ["H", 0.3333, 0.5, 0.253], ["H", 0.5, 0.8333, 0.253], ["H", 0.5, 0.3333, 0.253], ["H", 0.6667, 0.6667, 0.253], ["H", 0.8333, 0.0, 0.253], ["H", 0.6667, 0.1667, 0.253], ["H", 0.8333, 0.5, 0.253], ["H", 0.0, 0.8333, 0.253], ["H", 0.0, 0.3333, 0.253], ["O", 0.954, 0.5445, 0.6823], ["La", 0.6026, 0.0696, 0.8667], ["La", 0.4529, 0.1193, 0.7414], ["Sc", 0.3312, 0.8189, 0.6488], ["O", 0.3161, 0.6425, 0.797], ["N", 0.4967, 0.9926, 0.629], ["La", 0.7295, 0.2592, 0.798], ["O", 0.0517, 0.3117, 0.7903], ["O", 0.2052, 0.8885, 0.9128], ["Sc", 0.6699, 0.9921, 0.9382], ["N", 0.1643, 0.7946, 0.8417], ["O", 0.0014, 0.5209, 0.623], ["O", 0.5119, 0.5087, 0.6251], ["O", 0.5719, 0.5596, 0.8203], ["La", 0.1022, 0.6601, 0.7975], ["O", 0.1709, 0.3382, 0.9632], ["O", 0.4108, 0.6392, 0.6818], ["Sc", 0.1352, 0.0089, 0.6501], ["La", 0.7505, 0.4412, 0.7114], ["O", 0.264, 0.2537, 0.8211], ["La", 0.6992, 0.7056, 0.6608], ["O", 0.8157, 0.4196, 0.9146], ["La", 0.4737, 0.3504, 0.8583], ["Sc", 0.476, 0.4858, 0.7245], ["O", 0.5023, 0.4944, 0.9644], ["N", 0.4689, 0.0518, 0.7869], ["O", 0.7566, 0.8441, 0.7883], ["O", 0.1888, 0.1652, 0.912], ["La", 0.5345, 0.8557, 0.7901], ["Sc", 0.3325, 0.3371, 0.9381], ["O", 0.4928, 0.4358, 0.9072], ["O", 0.77, 0.1285, 0.9033], ["O", 0.9942, 0.9983, 0.6236], ["O", 0.9791, 0.9881, 0.8362], ["O", 0.1403, 0.328, 0.6243], ["O", 0.9902, 0.495, 0.9652], ["N", 0.8347, 0.7258, 0.8862], ["O", 0.9118, 0.0306, 0.7361], ["N", 0.2608, 0.3782, 0.7357], ["O", 0.4976, 0.8547, 0.9083], ["La", 0.1026, 0.9431, 0.8748], ["La", 0.8713, 0.5113, 0.8629], ["O", 0.1711, 0.8341, 0.9655], ["La", 0.9884, 0.3254, 0.9288], ["O", 0.5424, 0.434, 0.6867], ["La", 0.6324, 0.2726, 0.9451], ["La", 0.3751, 0.753, 0.7177], ["O", 0.981, 0.8285, 0.672], ["O", 0.7074, 0.9025, 0.6885], ["O", 0.0163, 0.8125, 0.7791], ["Sc", 0.6758, 0.0071, 0.651], ["Sc", 0.1822, 0.0215, 0.9423], ["O", 0.6735, 0.8354, 0.9631], ["La", 0.9946, 0.0158, 0.7811], ["La", 0.9433, 0.3364, 0.6566], ["N", 0.5056, 0.0073, 0.9598], ["La", 0.5094, 0.2058, 0.657], ["N", 0.7821, 0.2851, 0.7438], ["La", 0.2819, 0.6894, 0.8667], ["La", 0.2804, 0.0287, 0.8151], ["O", 0.3173, 0.1587, 0.6245], ["La", 0.3248, 0.427, 0.656], ["Sc", 0.723, 0.8352, 0.73], ["La", 0.0486, 0.4078, 0.7435], ["O", 0.3366, 0.6739, 0.9644], ["Sc", 0.9866, 0.6707, 0.6477], ["O", 0.3679, 0.0989, 0.8597], ["O", 0.5292, 0.6634, 0.7498], ["O", 0.8143, 0.6455, 0.9642], ["N", 0.3058, 0.8908, 0.6893], ["N", 0.7887, 0.6806, 0.7266], ["La", 0.0273, 0.2429, 0.8374], ["O", 0.5439, 0.384, 0.7521], ["O", 0.3196, 0.6542, 0.6253], ["Sc", 0.7717, 0.121, 0.7159], ["O", 0.0087, 0.9912, 0.9638], ["O", 0.8601, 0.5106, 0.805], ["O", 0.8223, 0.1511, 0.6237], ["O", 0.1664, 0.835, 0.6256], ["Sc", 0.3383, 0.8148, 0.9368], ["La", 0.7334, 0.8003, 0.844], ["N", 0.813, 0.1816, 0.9617], ["O", 0.677, 0.3358, 0.6244], ["O", 0.1668, 0.6102, 0.9112], ["O", 0.9958, 0.2623, 0.7018], ["N", 0.7016, 0.1826, 0.6799], ["O", 0.7765, 0.1111, 0.8276], ["O", 0.5332, 0.8356, 0.8442], ["O", 0.2019, 0.0615, 0.7425], ["O", 0.667, 0.8388, 0.6253], ["La", 0.6584, 0.6608, 0.9271], ["O", 0.0685, 0.4627, 0.8538], ["Sc", 0.131, 0.1791, 0.7163], ["La", 0.9934, 0.6593, 0.9309], ["La", 0.7403, 0.6156, 0.7785], ["N", 0.6644, 0.3113, 0.8491], ["O", 0.8283, 0.6619, 0.6239], ["O", 0.5936, 0.9499, 0.7393], ["La", 0.3429, 0.4442, 0.7878], ["La", 0.0631, 0.8143, 0.7201], ["N", 0.3594, 0.1879, 0.9618], ["O", 0.214, 0.1728, 0.6789], ["O", 0.142, 0.6628, 0.7424]]}, "definitions": "The barrier for holes is the channel's valence edge less the insulator's, and that for electrons is the insulator's conduction edge less the channel's. By our own rule, the glass's valence edge passes over one filled level for every 20 anions, which in oxides usually puts it 0.2 to 0.7 eV under the highest, and with nitrogen can put it further. Its conduction edge passes over up to as many empty levels that are spread over fewer than ten atoms.", "run_times": ["r²SCAN and HSE06 on the channel's crystal (8 atoms): 8 s on 16 vCPUs (Intel Xeon).", "melt, quench and vibrations of the glass with PET-MAD, 6 runs (95 atoms): 594 to 1,835 s each on 4 vCPUs (AMD EPYC, Intel Xeon).", "r²SCAN relaxation of the glass in the DFT code, 6 runs (95 atoms): 384 to 1,148 s each on 16 vCPUs (Intel Xeon).", "levels of the glass in the DFT code, once with HSE06 and twice with dielectric-dependent PBE0, 6 runs (95 atoms): 436 to 797 s each on 16 vCPUs (Intel Xeon).", "melt and quench of the insulator on the channel with PET-MAD, 10 runs (271 atoms): 497 to 1,590 s each on 16 vCPUs (AMD EPYC, Intel Xeon).", "r²SCAN relaxation of the stack in the DFT code, 10 runs (367 atoms): 360 to 826 s each on 16 vCPUs (Intel Xeon)."]}